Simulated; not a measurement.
{"formula": "ZrIrAl", "space_group": "Pnma", "property": "relaxed structure and formation energy", "method": {"name": "r²SCAN", "program": "dft", "known_error": "On alloys and other crystals with few anions or none in our tests, it missed measured formation enthalpies by 0.05 eV per atom and volumes by 1.5% on average. Its competing phases and elements may have used any of our builds. Put on one zero, their energies agreed within 0.13 meV per atom in nine of ten, but about one magnetic run in fifty ended in another state."}, "notes": ["A learned potential took the relaxation's first steps, and DFT finished it. No distortion of lower symmetry was looked for, except any that an order of spins or orbitals brings, so the crystal may be unstable against one.", "The values with spin–orbit coupling rest on a further run, with no atom moved. All the others leave it out.", "The hull is built from a list of measured and predicted phases of these elements, in the same method. Most of those were relaxed by a learned potential and then loosely by DFT, which in a few left the potential's cell as it was.", "In our tests the cohesive energies of 22 transition metals missed by 0.4 eV per atom on average, and a compound carries its elements' errors in proportion.", "The states at the Fermi level are averaged over about 0.1 eV.", "The formation energy is relative to ω-Zr (lower in r²SCAN than its usual form), fcc Ir and fcc Al."], "values": {"formation_energy_eV_per_atom": -1.024, "energy_above_hull_meV_per_atom": 0, "cohesive_energy_eV_per_atom": 6.49, "band_gap_eV": 0.0, "states_at_fermi_level_per_eV_per_atom": 0.52, "unenhanced_sommerfeld_coefficient_mJ_per_K2_per_mol_of_atoms": 1.24, "density_g_per_cm3": 9.91, "volume_Å3_per_atom": 17.33, "magnetic_order": "none", "formation_energy_with_spin_orbit_eV_per_atom": -1.022, "band_gap_with_spin_orbit_eV": 0.0, "states_at_fermi_level_with_spin_orbit_per_eV_per_atom": 0.51, "dimensions_of_bonding": 3, "is_polar": false, "nearest_neighbours_Å": {"Ir–Al": 2.55, "Zr–Ir": 2.64}, "neighbours": {"Zr": "5 Ir (1 at 2.64, 2 at 2.82 and 2 at 3.02 Å), 6 Al at 2.99 to 3.16 Å and 4 Zr (2 at 3.39 and 2 at 3.47 Å)", "Ir": "4 Al (1 at 2.55, 1 at 2.56 and 2 at 2.61 Å) and 5 Zr (1 at 2.64, 2 at 2.82 and 2 at 3.02 Å)", "Al": "4 Ir (1 at 2.55, 1 at 2.56 and 2 at 2.61 Å), 2 Al at 2.96 Å and 6 Zr at 2.99 to 3.16 Å"}, "shortest_distances_of_other_pairs_Å": {"Ir–Ir": 3.83}, "lowest_mixture_of_other_formulas": [{"formula": "Zr6Ir5Al7", "space_group": "P6_3/mcm", "share_of_atoms": 0.75, "formation_energy_eV_per_atom": -1.01, "structure_is_by_analogy": true}, {"formula": "ZrIr", "space_group": "Cmcm", "share_of_atoms": 0.146, "formation_energy_eV_per_atom": -0.972, "structure_is_from": "the Materials Project"}, {"formula": "ZrIr5Al4", "space_group": "P4/mmm", "share_of_atoms": 0.104, "formation_energy_eV_per_atom": -1.04, "structure_is_from": "Alexandria"}], "energy_above_that_mixture_meV_per_atom": -16}, "structure": {"cell": {"a": 6.434, "b": 4.274, "c": 7.565}, "sites": [["Zr", "4c", 0.0244, 0.25, 0.1796], ["Ir", "4c", 0.2503, 0.25, 0.8876], ["Al", "4c", 0.1416, 0.25, 0.5622]], "relaxed_in": "r²SCAN", "before_relaxation": {"source": "a calculated one from the Alexandria database", "space_group": "Pnma", "cell": {"a": 6.459, "b": 4.303, "c": 7.597}, "sites": [["Zr", "4c", 0.0215, 0.25, 0.1807], ["Ir", "4c", 0.2514, 0.25, 0.8893], ["Al", "4c", 0.1443, 0.25, 0.5629]]}}, "notes_on_the_results": {"notes": ["Learned potentials relaxed some other structures of this formula and put them higher, and DFT didn't calculate them. The nearest is in space group Amm2, and is estimated to lie about 125 meV per atom higher.", "The relaxed crystal is itself among the listed phases, one from Alexandria.", "No lower state came from starting with parallel or opposed spins."]}, "run_times": {"relaxation_and_ground_state": ["The learned potential PET-MAD, first guess at the structure, which DFT may not use (12 atoms): 16 s on 4 vCPUs (AMD EPYC).", "r²SCAN single point, 9 runs (12 atoms): from 9 s (160 k-points, light settings) to 29 s (144 k-points, spin-polarised, light settings) on 4 vCPUs (AMD EPYC), summing to 2.8 min.", "r²SCAN single point, 3 runs (spin-polarised, light settings): from 8 s (12 atoms, 144 k-points) to 17 s (24 atoms, 80 k-points) on 16 vCPUs (AMD EPYC), summing to 41 s.", "r²SCAN relaxation (12 atoms, 200 k-points, 6 steps): 14 s on 16 vCPUs (AMD EPYC).", "r²SCAN single point with band energies (12 atoms, 224 k-points, bands at 210 k-points): 10 s on 16 vCPUs (AMD EPYC).", "r²SCAN single point with density of states (12 atoms, 108 k-points, 864-point k-mesh for the density of states): 9 s on 16 vCPUs (AMD EPYC).", "r²SCAN+SOC single point with density of states (12 atoms, 108 k-points, 864-point k-mesh for the density of states): 35 s on 16 vCPUs (AMD EPYC).", "Together these used 41 vCPU-minutes."]}}